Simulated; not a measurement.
{"step": "cyclo[CH(CH3)CH2N(CH3)2SiHO]* → SiHN(CH2CH(CH3)(O))(CH3)2*", "face": "Ni(111)", "about": "Part of a network of reactions for the thermal atomic layer deposition of Ni on itself. The slab was cut from the crystal at rev-vdW-DF2's lattice (a = 3.497 Å), and is 6.1 Å thick, with its lowest 50% of atoms held. It's a magnet in rev-vdW-DF2, with up to 0.7 μB on an atom, and the learned potentials that proposed its structures take no spin. In rev-vdW-DF2's tests of this slab with Cl, CO and an adatom, a finer k-mesh than the energies' moved an energy of adsorption by up to 0.01 eV (0.8%), a wider cell (where the site was the same) by 0.007 eV (0.4%), and more held layers by 0.01 eV (0.6%), where the percentages are of those energies' mean size. r²SCAN+rVV10 makes the clean slab a stronger magnet than rev-vdW-DF2 does (0.81 μB an atom against 0.65), and can stand apart on it: counted from CH₄ and H₂, it puts a C atom 0.48 eV higher, against at most 0.13 on the pure metals without spin.", "method": "Plane-wave PAW DFT in our DFT code. rev-vdW-DF2 made the structures and vibrations, from starts that learned potentials proposed, and r²SCAN+rVV10, optB88-vdW and RPBE are single points on those structures. optB88-vdW is close kin to rev-vdW-DF2, so their agreement shows little, and RPBE has no dispersion, so it binds large fragments too weakly. A star marks what is adsorbed. Each fragment is alone in its cell on a clean face, where a film that grows is crowded and rough. Energies are electronic, with no zero-point energy unless they say so. The slab is Ni64, with its lowest 32 atoms held, in a cell of 0.85 nm² by 25 Å, with a dipole correction. Its k-mesh is 2×2 shifted for structures and 3×3 shifted for energies, which are extrapolated from a Gaussian smearing of 0.2 eV. Each energy had a search for lower electronic states. rev-vdW-DF2's also tested for a magnet, and the other methods have spin only where it found one. Wavenumbers are with the slab held still, so by the reduced mass the stretch of a bond to one of its atoms is too low, by up to about half where that atom is much the lighter. Reactants and products are each at their lowest found, and apart, from runs that aren't among those timed here. Atoms count as bonded within 1.22 times the sum of their covalent radii plus 0.1 Å, and hollows of different stacking aren't told apart.", "search": "The learned potential PET-MAD began 18 scans and 40 guesses with the bonds half made, and refined the lowest, which it also tried at 24 other places. Another learned potential climbed from 32 copies of the lowest tops. DFT tried 4 of the lowest paths, and a lower one may exist. Moves between sites and conformers are taken to be faster than the step. One calculator jumped between all these structures, which is the likely cause of any warning on its trajectory's energy.", "known_errors": ["Against 15 barriers of small molecules on Ru, Rh, Ir and NiAl, derived from measurements (three are those of functionals that match molecular beams, one of them RPBE), the mean absolute error was 0.41 eV (46% of the mean size) in rev-vdW-DF2, 0.50 (55%) in r²SCAN+rVV10, 0.35 (39%) in optB88-vdW and 0.16 (18%) in RPBE. On average rev-vdW-DF2 put the 7 from the gas 0.56 eV (77%) too low, the 5 splittings on the surface 0.29 eV (31%) too low and the 3 recombinations 0.28 eV (22%) too high. In rev-vdW-DF2, 29 differences between them of over 0.2 eV (0.87 on average) were 58% off, and 86% had the right sign. So rev-vdW-DF2 missed our pass mark (0.2 eV and 25%, with differences under 50% off and 85% right in sign). RPBE met it. Trends between faces are barely tested. No measured case had a halogen, a precursor or a large ligand, or was on Mo or a silicide.", "A random 162 steps were searched again on PET-MAD alone, about three times as hard and from another seed. In rev-vdW-DF2 its top was over 0.1 eV lower (about 14% of a typical barrier) in 24, and that much higher in 11. Only 10 of the lower ones were converged saddles that lead to the products, and those were at most 0.5 eV lower.", "As a test of the program alone, VASP made r²SCAN+rVV10 single points on the same structures for 1099 steps of smaller fragments without spin. Its barriers differed from our DFT code's by a mean 0.004 eV (0.6% of their mean size), and by at most 0.03."], "outcome": "The top is a saddle that was converged on DFT's forces, with a negative curvature along its mode. DFT relaxations from its two sides gave the structures before and after it. Those could stop at 0.05 eV/Å, so either may be a shelf and no true minimum.", "top_above_the_reactants_eV": {"rev-vdW-DF2": 1.28, "r²SCAN+rVV10": 1.2, "optB88-vdW": 1.23, "RPBE": 1.61, "range": "0.41 eV, 31% of their mean size (0.08 eV without RPBE)"}, "reaction_energy_eV": {"rev-vdW-DF2": 0.9, "r²SCAN+rVV10": 0.63, "optB88-vdW": 0.86, "RPBE": 1.3, "range": "0.67 eV, 73% of their mean size (0.27 eV without RPBE)", "signs": "agree"}, "rates": {"about": "By transition-state theory, at kT/h over the highest in free energy of the top and the two sides, with no tunnelling, diffusion or count of equivalent paths. Where two fragments meet, a constant is per site, and is to be multiplied by both coverages. The adsorbate's atoms vibrate harmonically on a rigid slab, with imaginary modes and those under 50 cm⁻¹ raised to that, which understates the entropy of what is loosely bound.", "°C": [200, 300, 400], "forward": {"rev-vdW-DF2_zero_point_change_to_the_top_eV": -0.01, "rev-vdW-DF2_prefactor_over_the_top_at_300_°C_per_s": "1.1e+12", "log10_rate_constant_per_s": {"rev-vdW-DF2": [-1.5, 0.9, 2.6], "r²SCAN+rVV10": [-0.6, 1.6, 3.2], "optB88-vdW": [-0.9, 1.4, 3.0], "RPBE": [-5.0, -2.0, 0.1], "range": [4.4, 3.6, 3.1], "range_without_RPBE": [0.9, 0.7, 0.6]}}, "backward": {"rev-vdW-DF2_zero_point_change_to_the_top_eV": -0.03, "rev-vdW-DF2_prefactor_over_the_top_at_300_°C_per_s": "4.6e+12", "log10_rate_constant_per_s": {"rev-vdW-DF2": [8.9, 9.6, 10.1], "r²SCAN+rVV10": [6.9, 8.0, 8.7], "optB88-vdW": [9.0, 9.6, 10.1], "RPBE": [9.6, 10.2, 10.6], "range": [2.7, 2.2, 1.9], "range_without_RPBE": [2.1, 1.6, 1.4]}}}, "in_rev-vdW-DF2": {"apart": {"cyclo[CH(CH3)CH2N(CH3)2SiHO]*": "Si to 3 Ni; H to 1 Ni", "SiHN(CH2CH(CH3)(O))(CH3)2*": "O to 3 Ni; Si to 3 Ni"}, "along_the_path": {"before": {"eV_against_the_top_on_the_structures_mesh": -0.91, "parting_Si19–O21_Å": 1.72, "bonded": "Si to 3 Ni"}, "top": {"eV_against_the_top_on_the_structures_mesh": 0.0, "parting_Si19–O21_Å": 2.46, "bonded": "Si to 3 Ni; O to 2 Ni"}, "after": {"eV_against_the_top_on_the_structures_mesh": -0.06, "parting_Si19–O21_Å": 2.94, "bonded": "Si to 3 Ni; O to 2 Ni"}}, "at_the_top": {"bonds_to_the_slab_Å": {"Si19–Ni(s)": [2.21, 2.23, 2.3], "O21–Ni(s)": [2.04, 2.12]}, "own_bonds_Å": {"C1–C5": 1.52, "C5–C7": 1.53, "C7–N10": 1.5, "N10–C11": 1.48, "N10–C15": 1.49, "N10–Si19": 2.07, "Si19–H20": 1.51, "C5–O21": 1.43}, "bader_charge_e": 0.26, "bader_charges_e": {"C1": 0.01, "C5": 0.5, "C7": 0.28, "N10": -1.1, "C11": 0.26, "C15": 0.28, "Si19": 1.48, "O21": -1.04}, "work_function_eV": {"clean": 5.33, "with_it": 3.09}, "d_band_centre_of_the_bonded_atoms_when_clean_eV": -1.46, "moment_of_the_cell_μB": {"clean": 41.45, "with_it": 40.31}, "largest_move_of_a_slab_atom_Å": 0.13, "wavenumbers_cm-1": "106i 61 72 98 133 146 169 183 195 234 237 259 270 310 328 378 405 453 471 507 528 552 796 833 844 897 913 966 996 1035 1061 1076 1103 1155 1163 1214 1258 1287 1295 1339 1353 1378 1402 1411 1419 1423 1430 1436 1446 1452 2033 2813 2890 2911 2919 2937 2960 2981 2986 3000 3010 3015 3046", "structure_Å": "C1 0.00 0.00 3.48; H2 0.76 -0.22 2.71; H3 0.14 1.04 3.82; H4 0.15 -0.69 4.32; C5 -1.38 -0.17 2.87; H6 -1.48 -1.21 2.48; C7 -2.47 0.11 3.91; H8 -2.34 1.14 4.27; H9 -2.38 -0.59 4.76; N10 -3.85 0.01 3.35; C11 -4.18 -1.40 3.02; H12 -3.50 -1.79 2.24; H13 -4.09 -2.02 3.93; H14 -5.21 -1.45 2.63; C15 -4.84 0.50 4.33; H16 -4.59 1.53 4.63; H17 -5.84 0.50 3.87; H18 -4.85 -0.15 5.22; Si19 -3.94 1.33 1.76; H20 -3.74 2.41 2.79; O21 -1.55 0.76 1.79; Ni(s) -5.21 0.61 0.10; Ni(s) -3.94 2.80 -0.02; Ni(s) -2.67 0.57 0.09; Ni(s) -0.24 0.63 0.13"}}, "run_times": ["a search for a fragment's poses with the learned potential PET-MAD (85 atoms): 678 s on 16 vCPUs (AMD EPYC).", "a search for a step's saddles with the learned potential PET-MAD (85 atoms): 2,442 s on 16 vCPUs (Intel Xeon).", "rev-vdW-DF2 search for a saddle and its ends in our DFT code, with the learned potential PET-MAD choosing the steps, 2 runs (85 atoms): 571 to 1,873 s each on 16 vCPUs (AMD EPYC).", "rev-vdW-DF2 relaxation of a slab in our DFT code (64 atoms): 78 s on 16 vCPUs (AMD EPYC).", "rev-vdW-DF2 single point on a slab in our DFT code, with a search for lower electronic states, 3 runs (64 to 85 atoms): 123 to 237 s each on 16 vCPUs (AMD EPYC).", "r²SCAN+rVV10 single point on a slab in our DFT code, with a search for lower electronic states, 2 runs (64 to 85 atoms): 859 to 1,824 s each on 16 vCPUs (AMD EPYC, Intel Xeon).", "optB88-vdW single point on a slab in our DFT code, with a search for lower electronic states, 2 runs (64 to 85 atoms): 170 to 463 s each on 16 vCPUs (AMD EPYC, Intel Xeon).", "RPBE single point on a slab in our DFT code, with a search for lower electronic states, 2 runs (64 to 85 atoms): 136 to 187 s each on 16 vCPUs (AMD EPYC, Intel Xeon).", "searches for saddles and their ends with a learned potential, and not DFT (85 atoms): 24 s on one shared H100.", "rev-vdW-DF2 force constants of an adsorbate by finite differences in our DFT code, 4 runs (85 atoms): 757 to 1,415 s each on 16 vCPUs (AMD EPYC, Intel Xeon)."]}